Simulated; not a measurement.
{"formula": "Cu2BeSnS4", "space_group": "I-42m", "property": "point defect", "of": {"defect": "Sm on Cu's site"}, "method": {"name": "r²SCAN supercell at one k-point, searched from several starting structures in PBEsol, corrected for its size, and set against HSE06's band edges, with the 4f electrons of Sm held in the core, as many as Sm³⁺ has", "program": "VASP 6.6.1, with our DFT code for the band edges and the permittivity, and pydefect 0.10.1 for the correction", "known_error": "This sort of defect wasn't checked systematically, but donors' levels deeper than 0.1 eV were 0.4 eV from measured ones on average, and anion vacancies' 0.6 eV; any level at which the 4f shell of Sm gains or loses an electron is missing, and so is any charge that needs one; formation energies were 0.5 eV off for Schottky and Frenkel pairs, nearly all in halides, and a like calculation of neutral oxygen vacancies was 0.8 eV off."}, "notes": ["The remaining notes are on the crystal's structure and ground state.", "r²SCAN puts Cu's and Ag's filled d levels too high, so such a compound's gap is typically 0.6 to 1.1 eV too narrow, and can close."], "caution": "Some of these results are doubtful; see the notes after them.", "structure": {"cell": {"a": 5.23, "c": 10.712}, "sites": [["Cu", "4d", 0, 0.5, 0.25], ["Be", "2a", 0, 0, 0], ["Sn", "2b", 0, 0, 0.5], ["S", "8i", 0.2243, 0.2243, 0.1255]], "relaxed_in": "r²SCAN", "starting_structure": "a calculated one, made by putting other elements into a structure from the Materials Project or the Crystallography Open Database and relaxing it with the learned potential PET-OMat"}, "values": {"host_band_gap_eV": 1.16, "stable_charges": [2, 0], "further_charges_may_be_stable": true, "transition_levels": [{"charges": "+2/0", "above_valence_band_eV": 0.67, "below_conduction_band_eV": 0.48}], "formation_energy_with_fermi_level_at_valence_band_top_eV": {"+2": 1.78, "0": 3.12}, "formation_energy_with_fermi_level_in_mid_gap_eV": 2.93, "growth_for_these_energies": {"favours_the_defect": "most", "chemical_potentials_from_elements_at_0_K_eV": {"Sm": -4.88, "Cu": -0.07}, "in_equilibrium_with": ["the phases into which the crystal would decompose, in its place", "solid SnS from the Materials Project", "solid Cu₃SnS₄ from Alexandria", "solid SmCuS₂ from the Materials Project"]}}, "ground_state": {"method": "r²SCAN", "program": "our DFT code", "energy_above_hull_meV_per_atom": 26, "magnetic_order": "none"}, "notes_on_the_results": {"notes": ["Charges from +2 to 0 were calculated, in a supercell of 48 atoms whose images lie 9.9 Å apart. There, at one mean-value k-point, away from Γ, VASP relaxed twelve defect structures with PBEsol, and then, with r²SCAN, the best at each charge that the defect held. A relaxation stops, often at its first step in the second functional, once it is predicted to gain under 4 meV more in the first or 8 meV in the second, and that gain is counted. One that runs out of steps may have up to 50 meV left. The size correction (after Kumagai and Oba) uses a static permittivity of 9.6 to 10.8 by axis, from our DFT code's perturbation theory with r²SCAN. That functional gives this crystal a direct gap of only 0.34 eV, so the permittivity is a rough one, from a coarse k-mesh that avoids the points of high symmetry.", "Aligned by the mean electrostatic potential, HSE06's valence-band top lies 0.69 eV below r²SCAN's, and its conduction-band bottom 0.10 eV above r²SCAN's, whose gap is 0.36 eV with the supercell's settings. These values leave out spin–orbit coupling, which hardly changes the ground state's gap. Unless it is said below, a deep level stays put while those edges move, so its depth changes by that edge's shift.", "The level (+2/0) is where those two charges cross, but the charge +1 may be stable between them, since not every starting structure settled in the search for a distortion that traps its electron. The charge of 0 may not be stable at all, since the state at a charge of +1 may lie lower.", "At a charge of +2, it has 4 S at 2.64 Å, where Cu had 4 S at 2.29 Å. At a charge of 0, it has 5 S at 2.64 to 2.84 Å, where Cu had 4 S at 2.29 Å, and lies 0.5 Å off the site, and one S atom has moved 1.0 Å towards the defect's site.", "The competing phases have Sm only as trivalent, so a real phase with another valence could raise the defect's least cost. These energies put the crystal 26 meV per atom above its competing phases of other formulas, which is within the functional's error, so it is taken as level with them, which narrows the chemical potentials' range or fixes them.", "The 4f electrons of Sm are held in the core, so any band edge, level or trapping that they would bring is left out. No run was made at a negative charge, since the search stops where PBEsol shows no level of the defect's own for more electrons, so such a state isn't ruled out. Not every starting structure settled in the search for a distortion that traps an electron at a charge of +2, so a lower state at a charge of +1 may have been missed.", "These further numbers aren't settled. With a calculated band mass of 0.21 free-electron masses, a hydrogen-like model would bind the electron at a charge of +1 by roughly 0.1 eV.", "The supercell's shape and volume were held, and the strain around this Sm reaches its images, so the formation energies may be too high or too low.", "The level (+2/0) lies inside r²SCAN's own valence band, and would leave the gap if it moved with that edge to HSE06's. Only the nearest neighbours are listed, so longer bonds may be left out."]}, "run_times": {"this_property": ["Our DFT code, HSE06 single point with band energies (8 atoms, 5×5×5 k-mesh, bands at 1 k-point): 39 s on 16 vCPUs (AMD EPYC).", "Our DFT code, r²SCAN single point with band energies (8 atoms, 147 k-points, bands at 4 k-points): 9 s on 4 vCPUs (AMD EPYC).", "Our DFT code, r²SCAN DFPT permittivity and Born charges with their ground state (8 atoms, 75 k-points): 4.8 min on 4 vCPUs (AMD EPYC).", "Our DFT code, r²SCAN DFPT Γ-point phonons with their ground state (8 atoms, 75 k-points): 15 min on 4 vCPUs (AMD EPYC).", "pydefect, finite-size charge corrections, 8 runs: 2 s each on 4 vCPUs (AMD EPYC), summing to 16 s.", "Its runs, timed or not, include those on the perfect crystal, and any on an element, but not those behind its hull of competing phases."]}}